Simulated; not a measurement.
{"formula": "RbPb2P5O15", "space_group": "Pc", "property": "relaxed structure and formation energy", "method": {"name": "r²SCAN", "program": "dft", "known_error": "On oxides and halides in our tests, it missed measured formation enthalpies by 0.07 eV per atom and volumes by 1% on average. Its competing phases and elements may have used any of our builds. Put on one zero, their energies agreed within 0.13 meV per atom in nine of ten, but about one magnetic run in fifty ended in another state."}, "notes": ["A learned potential took the relaxation's first steps, and DFT finished it. No distortion of lower symmetry was looked for, except any that an order of spins or orbitals brings, so the crystal may be unstable against one.", "The values with spin–orbit coupling rest on a further run, with no atom moved. All the others leave it out. In our tests on four compounds of Pb, formation energies lay 0.12 eV per atom below measured enthalpies on average without the coupling, and 0.03 below with it.", "The hull is built from a list of measured and predicted phases of these elements, in the same method. Most of those were relaxed by a learned potential and then loosely by DFT, which in a few left the potential's cell as it was.", "Without spin–orbit coupling, which lowers free atoms of Tl, Pb, Bi and Po, the cohesive energy is too high.", "A label such as Pb1 counts that element's sites, in the structure's order.", "The formation energy is relative to bcc Rb, fcc Pb, black P (measured enthalpies usually start from red P or else from white P, which lies higher) and O₂ molecules.", "Our list of phases has no other structure of this formula, so none was compared.", "The gap in r²SCAN is typically 20 to 30% too narrow, by our tests.", "With spin–orbit coupling a gap in r²SCAN is usually too narrow, so it needn't be nearer the real one than the gap without."], "caution": "Some of these results are doubtful; see the notes after them.", "structure": {"cell": {"a": 8.582, "b": 7.149, "c": 13.67, "beta": 128.18}, "sites": [["Rb", "2a", 0.0072, 0.1396, 0.0059], ["Pb", "2a", 0.19, 0.3326, 0.3681], ["Pb", "2a", 0.596, 0.3517, 0.2851], ["P", "2a", 0.1044, 0.3957, 0.6029], ["P", "2a", 0.4061, 0.1401, 0.992], ["P", "2a", 0.4298, 0.1516, 0.7887], ["P", "2a", 0.7675, 0.3607, 0.6168], ["P", "2a", 0.8166, 0.0358, 0.1959], ["O", "2a", 0.019, 0.4328, 0.471], ["O", "2a", 0.2079, 0.447, 0.1945], ["O", "2a", 0.2461, 0.2182, 0.6496], ["O", "2a", 0.2977, 0.0329, 0.4786], ["O", "2a", 0.3413, 0.2106, 0.861], ["O", "2a", 0.3895, 0.3014, 0.0551], ["O", "2a", 0.4377, 0.0562, 0.2841], ["O", "2a", 0.5741, 0.3542, 0.4893], ["O", "2a", 0.6041, 0.2705, 0.834], ["O", "2a", 0.6338, 0.0929, 0.0575], ["O", "2a", 0.799, 0.1116, 0.2904], ["O", "2a", 0.7918, 0.1849, 0.6985], ["O", "2a", 0.8268, 0.4724, 0.1976], ["O", "2a", 0.9338, 0.3067, 0.6021], ["O", "2a", 0.9984, 0.0843, 0.2099]], "relaxed_in": "r²SCAN", "before_relaxation": {"source": "a measured one from the Crystallography Open Database", "space_group": "Pc", "cell": {"a": 8.55, "b": 7.167, "c": 13.643, "beta": 127.77}, "sites": [["Rb", "2a", 0, 0.144, 0], ["Pb", "2a", 0.1992, 0.3307, 0.3696], ["Pb", "2a", 0.6003, 0.3586, 0.2839], ["P", "2a", 0.1035, 0.3946, 0.6041], ["P", "2a", 0.4064, 0.1379, 0.9921], ["P", "2a", 0.4214, 0.1464, 0.7852], ["P", "2a", 0.7696, 0.3589, 0.622], ["P", "2a", 0.8184, 0.0407, 0.1946], ["O", "2a", 0.0219, 0.4264, 0.4759], ["O", "2a", 0.2154, 0.4516, 0.1928], ["O", "2a", 0.2305, 0.2081, 0.6493], ["O", "2a", 0.2958, 0.0345, 0.4761], ["O", "2a", 0.3447, 0.2107, 0.8634], ["O", "2a", 0.3892, 0.2969, 0.0561], ["O", "2a", 0.4315, 0.0594, 0.2845], ["O", "2a", 0.5807, 0.3484, 0.4975], ["O", "2a", 0.5895, 0.2648, 0.822], ["O", "2a", 0.632, 0.088, 0.0574], ["O", "2a", 0.7996, 0.1122, 0.2885], ["O", "2a", 0.8084, 0.1795, 0.7013], ["O", "2a", 0.8229, 0.4807, 0.203], ["O", "2a", 0.9236, 0.3258, 0.596], ["O", "2a", 0.9958, 0.0946, 0.2053]]}}, "values": {"formation_energy_eV_per_atom": -2.238, "energy_above_hull_meV_per_atom": 10, "cohesive_energy_eV_per_atom": 5.1, "band_gap_eV": 4.87, "gap_is_direct": true, "least_direct_gap_eV": 4.87, "density_g_per_cm3": 4.51, "volume_Å3_per_atom": 14.33, "magnetic_order": "none", "formation_energy_with_spin_orbit_eV_per_atom": -2.206, "band_gap_with_spin_orbit_eV": 4.39, "least_direct_gap_with_spin_orbit_eV": 4.39, "dimensions_of_bonding": 3, "is_polar": true, "nearest_neighbours_Å": {"P–O": 1.48, "Pb–O": 2.41, "Rb–O": 2.86}, "neighbours": {"Rb": "10 O at 2.86 to 3.40 Å [2 more O at 3.65 to 3.70 Å]", "Pb1": "6 O at 2.45 to 2.68 Å", "Pb2": "8 O at 2.41 to 3.01 Å [1 more O at 3.43 Å]", "P1, P2, P3, P4 and P5": "4 O at 1.48 to 1.63 Å", "O1 and O2": "1 P at 1.49 to 1.50 Å, 2 Pb at 2.60 to 2.93 Å and 1 Rb at 2.99 to 3.11 Å", "O3 and O12": "2 P at 1.59 to 1.62 Å (131 to 136° apart) and 1 Rb at 3.10 to 3.40 Å", "O4, O6 and O7": "1 P at 1.49 to 1.50 Å, 1 Pb at 2.45 to 2.51 Å (P–O–Pb 126 to 151°) and 1 Rb at 3.00 to 3.33 Å", "O5, O10 and O14": "2 P at 1.59 to 1.63 Å (129 to 142° apart)", "O8": "1 P at 1.49 Å and 2 Pb at 2.62 and 2.91 Å", "O9 and O15": "1 P at 1.48 to 1.49 Å, 1 Pb at 2.48 to 2.77 Å and 1 Rb at 2.86 to 2.88 Å", "O11": "1 P at 1.49 Å, 1 Pb at 2.41 Å (P–O–Pb 134°) and 1 Rb at 2.93 Å", "O13": "1 P at 1.49 Å and 2 Pb at 2.68 and 3.01 Å"}, "shortest_distances_of_other_pairs_Å": {"Rb–P": 3.48}, "lowest_mixture_of_other_formulas": [{"formula": "PbP2O6", "space_group": "P2_1/c", "share_of_atoms": 0.587, "formation_energy_eV_per_atom": -2.188, "structure_is_from": "the Materials Project"}, {"formula": "Rb2PbP4O12", "space_group": "I-4", "share_of_atoms": 0.413, "formation_energy_eV_per_atom": -2.334, "structure_is_by_analogy": true}], "energy_above_that_mixture_meV_per_atom": 10}, "measured": ["The calculation began from the structure of COD 7235119 (doi:10.1039/C6TC03424A).", "Measured: volume 14.37 Å³/atom (296 K, diffraction)."], "notes_on_the_results": {"notes": ["Through its 6 O, Pb1 shares edges with 2 Pb, and corners with 6 P. Through its 8 O, Pb2 shares edges with 2 Pb, and corners with 8 P. Through their 4 O, P1 and P4 each share corners with 4 Pb and 2 P (P–O–P 131 to 142°). Through their 4 O, P2, P3 and P5 each share corners with 2 Pb and 2 P (P–O–P 129 to 136°). That count leaves out Rb.", "The relaxed crystal is itself among the listed phases, and the Materials Project or the COD lists a sample in its space group.", "No moments survive from a start with parallel spins.", "The band gap is direct, at Γ.", "Its band edges weren't searched for again with spin–orbit coupling, so its gap with that may be too wide."]}, "run_times": {"relaxation_and_ground_state": ["The learned potential PET-MAD, first guess at the structure, which DFT may not use (46 atoms): 31 s on 4 vCPUs (AMD EPYC).", "r²SCAN single point, 2 runs (46 atoms): 23 s (18 k-points, spin-polarised) and 38 s (72 k-points) on 16 vCPUs (AMD EPYC).", "r²SCAN single point (46 atoms, 12 k-points): 34 s on 4 vCPUs (AMD EPYC).", "r²SCAN relaxation (46 atoms, 18 k-points, 11 steps): 54 s on 16 vCPUs (Intel Xeon).", "r²SCAN single point with band energies, 2 runs (46 atoms, 18 k-points): 16 s (bands at 5 k-points) and 44 s (bands at 46 k-points) on 16 vCPUs (AMD EPYC).", "r²SCAN+SOC single point with band energies (46 atoms, 12 k-points, bands at 11 k-points): 52 s on 16 vCPUs (AMD EPYC).", "Together these used 65 vCPU-minutes."]}}